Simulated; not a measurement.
{"formula": "CaScCu2Si2", "space_group": "P-3m1", "property": "relaxed structure and formation energy", "method": {"name": "r²SCAN", "program": "dft", "known_error": "On alloys and other crystals with few anions or none in our tests, it missed measured formation enthalpies by 0.05 eV per atom and volumes by 1.5% on average. Its competing phases and elements may have used any of our builds. Put on one zero, their energies agreed within 0.13 meV per atom in nine of ten, but about one magnetic run in fifty ended in another state."}, "notes": ["A learned potential took the relaxation's first steps, and DFT finished it. No distortion of lower symmetry was looked for, except any that an order of spins or orbitals brings, so the crystal may be unstable against one.", "The hull is built from a list of measured and predicted phases of these elements, in the same method. Most of those were relaxed by a learned potential and then loosely by DFT, which in a few left the potential's cell as it was.", "In our tests the cohesive energies of 22 transition metals missed by 0.4 eV per atom on average, and a compound carries its elements' errors in proportion.", "The states at the Fermi level are averaged over about 0.1 eV.", "The formation energy is relative to fcc Ca, hcp Sc (ferromagnetic in r²SCAN, unlike the real metal; the moments lower that metal by about 40 meV per Sc atom), fcc Cu and diamond Si.", "Our list of phases has no other structure of this formula, so none was compared."], "structure": {"cell": {"a": 4.146, "c": 7.088}, "sites": [["Ca", "1a", 0, 0, 0], ["Sc", "1b", 0, 0, 0.5], ["Cu", "2d", "1/3", "2/3", 0.3047], ["Si", "2d", "1/3", "2/3", 0.7095]], "relaxed_in": "r²SCAN", "before_relaxation": {"source": "a calculated one from the Alexandria database", "space_group": "P-3m1", "cell": {"a": 4.174, "c": 7.092}, "sites": [["Ca", "1a", 0, 0, 0], ["Sc", "1b", 0, 0, 0.5], ["Cu", "2d", "1/3", "2/3", 0.302], ["Si", "2d", "1/3", "2/3", 0.7094]]}}, "values": {"formation_energy_eV_per_atom": -0.574, "energy_above_hull_meV_per_atom": 0, "cohesive_energy_eV_per_atom": 4.45, "band_gap_eV": 0.0, "states_at_fermi_level_per_eV_per_atom": 0.46, "unenhanced_sommerfeld_coefficient_mJ_per_K2_per_mol_of_atoms": 1.08, "density_g_per_cm3": 4.22, "volume_Å3_per_atom": 17.58, "magnetic_order": "none", "dimensions_of_bonding": 3, "is_polar": false, "nearest_neighbours_Å": {"Cu–Si": 2.4, "Sc–Cu": 2.76, "Ca–Si": 3.16}, "neighbours": {"Ca": "6 Si at 3.16 Å, 6 Cu at 3.22 Å and 2 Sc at 3.54 Å", "Sc": "6 Cu at 2.76 Å, 6 Si at 2.82 Å and 2 Ca at 3.54 Å", "Cu": "4 Si (3 at 2.40 and 1 at 2.87 Å), 3 Sc at 2.76 Å and 3 Ca at 3.22 Å", "Si": "4 Cu (3 at 2.40 and 1 at 2.87 Å), 3 Sc at 2.82 Å and 3 Ca at 3.16 Å"}, "shortest_distances_of_other_pairs_Å": {"Cu–Cu": 3.66, "Si–Si": 3.81}, "lowest_mixture_of_other_formulas": [{"formula": "ScCuSi", "space_group": "P-62m", "share_of_atoms": 0.5, "formation_energy_eV_per_atom": -0.696, "structure_is_from": "the Materials Project"}, {"formula": "CaCu2Si", "space_group": "P6_3/mmc", "share_of_atoms": 0.292, "formation_energy_eV_per_atom": -0.344, "structure_is_from": "Alexandria"}, {"formula": "Ca2CuSi3", "space_group": "Fmmm", "share_of_atoms": 0.125, "formation_energy_eV_per_atom": -0.568, "structure_is_by_analogy": true}, {"formula": "Ca5Si3", "space_group": "I4/mcm", "share_of_atoms": 0.083, "formation_energy_eV_per_atom": -0.564, "structure_is_from": "the Materials Project"}], "energy_above_that_mixture_meV_per_atom": -8}, "notes_on_the_results": {"notes": ["The relaxed crystal is itself among the listed phases, one from Alexandria.", "No lower state came from starting with parallel spins."]}, "run_times": {"relaxation_and_ground_state": ["The learned potential PET-MAD, first guess at the structure, which DFT may not use (6 atoms): 11 s on 4 vCPUs (AMD EPYC).", "r²SCAN single point, 5 runs (6 atoms): from 7 s (375 k-points, light settings) to 12 s (972 k-points) on 4 vCPUs (AMD EPYC), summing to 48 s.", "r²SCAN relaxation (6 atoms, 450 k-points, 5 steps): 15 s on 4 vCPUs (AMD EPYC).", "r²SCAN relaxation (6 atoms, 972 k-points, 4 steps): 9 s on 16 vCPUs (AMD EPYC).", "r²SCAN single point with band energies (6 atoms, 450 k-points, bands at 231 k-points): 16 s on 4 vCPUs (AMD EPYC).", "Together these used 8.4 vCPU-minutes."]}}